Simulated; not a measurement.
{"material": "amorphous GeO₂", "nominal_atomic_percent": {"Ge": 33.33, "O": 66.67}, "how_its_cells_were_made": "The learned potential PET-MAD-S 1.6 cooled 6 melts of about 99 atoms (starting temperature 3300 to 3700 K) at 73 to 82 K/ps, with its pressure corrected to DFT's, to 45% of their starting temperature, and then to 300 K in a few ps. VASP, in r²SCAN+rVV10 without spin, then relaxed each glass's atoms and volume at 0 K. Springs kept the hot anions from pairing. So fast a quench leaves more disorder than a real glass has, and the composition may really crystallise or unmix.", "cell": "Number 1 of 6. One cell's values scatter about the glass's.", "atoms_in_the_cell": {"Ge": 33, "O": 66}, "structure": {"method": "A learned potential's quench, last relaxed in r²SCAN+rVV10 by our DFT code.", "cubic_cell_side_angstrom": 11.57, "positions_angstrom": {"Ge": [[3.82, 8.55, 5.25], [11.05, 10.52, 6.23], [7.1, 6.38, 8.44], [9.64, 2.57, 8.63], [11.48, 1.71, 4.8], [1.18, 7.67, 9.24], [4.96, 10.44, 2.84], [5.73, 7.69, 10.84], [9.68, 11.11, 1.6], [11.02, 2.28, 1.6], [5.31, 0.82, 10.54], [8.88, 4.94, 10.56], [4.37, 3.51, 0.64], [7.85, 4.15, 6.63], [3.18, 1.36, 2.56], [6.73, 5.45, 1.25], [11.38, 6.75, 0.25], [2.39, 5.82, 4.42], [2.64, 2.89, 5.45], [3.62, 9.67, 0.1], [2.04, 5.03, 10.6], [3.45, 1.47, 8.26], [8.44, 11.2, 7.9], [1.51, 10.67, 8.75], [6.74, 9.0, 6.59], [7.81, 10.45, 3.96], [7.82, 10.32, 10.68], [0.85, 2.13, 10.06], [8.16, 1.97, 4.71], [1.14, 11.26, 0.46], [11.48, 5.28, 2.63], [8.63, 4.79, 3.74], [0.84, 7.89, 6.18]], "O": [[9.57, 1.3, 1.44], [0.76, 3.89, 10.25], [5.33, 2.25, 11.52], [0.89, 2.87, 5.68], [11.2, 6.91, 2.0], [10.35, 5.0, 3.92], [6.86, 10.53, 7.47], [2.56, 2.17, 9.6], [1.59, 5.07, 3.05], [3.24, 4.5, 5.15], [2.36, 8.79, 6.19], [9.41, 3.31, 10.2], [0.25, 1.87, 3.09], [7.58, 9.14, 5.06], [5.06, 1.22, 8.86], [4.09, 8.25, 10.79], [0.5, 1.65, 0.26], [2.17, 6.23, 9.32], [1.08, 0.07, 10.2], [11.26, 10.6, 1.14], [8.45, 1.34, 8.25], [4.33, 9.37, 1.65], [2.66, 11.55, 7.79], [2.16, 0.16, 1.83], [6.93, 0.24, 10.74], [9.41, 10.62, 3.27], [1.9, 9.68, 0.2], [5.77, 6.55, 9.54], [0.02, 10.48, 7.89], [11.22, 8.95, 5.47], [4.07, 11.22, 10.96], [7.2, 2.68, 5.98], [5.36, 4.47, 1.72], [9.9, 5.89, 11.56], [0.27, 7.5, 7.77], [9.39, 3.83, 7.45], [6.65, 4.91, 7.62], [11.24, 1.84, 8.77], [9.36, 10.88, 6.44], [0.36, 0.09, 5.26], [8.22, 3.1, 3.37], [8.62, 10.14, 0.63], [3.1, 2.83, 1.62], [8.62, 6.03, 9.23], [6.66, 10.13, 2.69], [4.23, 10.01, 4.37], [5.11, 8.38, 6.42], [6.21, 7.06, 0.81], [10.98, 4.0, 1.47], [1.35, 5.91, 0.37], [9.82, 1.92, 5.28], [2.16, 9.11, 9.12], [7.57, 7.75, 7.48], [2.92, 1.66, 4.25], [7.42, 4.62, 11.46], [6.79, 8.97, 10.34], [3.54, 2.51, 6.88], [8.98, 10.42, 9.37], [7.34, 0.47, 4.52], [4.76, 0.58, 2.52], [3.66, 4.54, 10.99], [3.56, 7.13, 4.23], [7.86, 5.77, 2.54], [1.0, 6.41, 5.3], [8.09, 5.29, 5.32], [11.56, 7.91, 10.53]]}}, "density": {"method": "The volume that VASP's r²SCAN+rVV10 gave after the learned potential's quench.", "known_error": "It was 4% from the measured density (root mean square) in 45 oxide glasses and dense films.", "g_per_cm3": 3.7}, "thermal_conductivity": {"method": "Calculated by the harmonic theory of Allen and Feldman, in r²SCAN+rVV10 without spin, by our plane-wave PAW DFT code. That relaxed the cell's atoms again at its volume, to 0.003 eV/Å, and found its force constants by perturbation theory, at 500 eV and Γ. They were interpolated to 4×4×4 wavevectors, with the long-ranged forces of the Born charges. A mode's diffusivity sums its couplings to the others by the heat flux, and we gave that sum's delta function a Gaussian's standard deviation of 1.1 meV, which is four spacings of the lower half of the modes. The modes have Bose–Einstein statistics, and the structure is frozen at every temperature. Anharmonicity, the long free paths of sound waves, any electrons' heat and a film's interfaces are left out.", "known_error": "It usually reads low, and it failed its check on films. For about 55 bulk oxide glasses at room temperature, it gave a median 0.8 of the measured value, and 0.65 to 1.1 for eight in ten. About a quarter of those were measured as diffusivities, which we multiplied by our own heat capacities. For 19 oxide and nitride films the median was 0.8 too, but that range was 0.5 to 1.6, and it predicted the changes between one laboratory's films no better than assuming none. In–Zn and In–Ga–Zn oxides read 0.45 to 0.75, and no oxide of Hf or Zr could be checked. Other temperatures are nearly unchecked, and the cold values can be much lower still, as Si₃N₄'s was at 100 K.", "at_300_k_w_per_m_k": 0.612, "along_x_y_and_z_at_300_k_w_per_m_k": [0.529, 0.631, 0.677], "by_temperature_w_per_m_k": {"100 K": 0.393, "150 K": 0.49, "200 K": 0.547, "250 K": 0.585, "300 K": 0.612, "400 K": 0.649, "500 K": 0.671, "600 K": 0.685}}, "dielectric_response": {"method": "Perturbation theory in r²SCAN+rVV10 by our DFT code, on a shifted 2×2×2 mesh, with the ions' part from the harmonic modes at Γ. One soft mode can dominate that part in a cell.", "known_error": "These weren't themselves checked against measurements. In 356 oxide cells both constants were a median 2% above those of a method in VASP, whose static constant erred by about 25% against measured oxides. That one was 1.6 to 1.8 times too high for five of nine films with much La or Zr, and only 0.4 to 0.6 of the four highest measured constants, those of Nb₂O₅, SrTa₂O₆, LaLuO₃ and a bismuth borate.", "electronic_dielectric_constant": 2.66, "static_dielectric_constant": 5.53, "mean_born_charges_e": {"Ge": 3.31, "O": -1.65}}, "run_times": ["r²SCAN+rVV10 relaxation, perturbation theory with a field and Allen–Feldman sums in our DFT code (99 atoms): 619 s on 16 vCPUs (AMD EPYC)."]}